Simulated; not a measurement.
{"formula": "HfTiPd2Cu2In2", "space_group": "P-4m2", "property": "surface energy and work function", "of": {"face": "(1 0 0)", "terminations": ["TiPdCuIn, with HfPdCuIn at 2.25 Å beneath it as cut", "HfPdCuIn, with TiPdCuIn at 2.25 Å beneath it as cut"]}, "method": {"name": "r²SCAN on a slab", "program": "dft", "known_error": "In our r²SCAN tests, work functions were 0.2 eV too low on average and up to 0.7 (37 faces of 16 crystals), and five elements' mean surface energies within 21% of measurement; compounds' are untested."}, "notes": ["The surface stress is rough: in our test on one face of a metal, it went from 0.8 to 1.9 N/m with the mesh and the thickness.", "The slab's two sides differ, so its energy and stress are their means, and any pair of numbers is in the order of the terminations.", "The slab is bare and stoichiometric. A learned potential (PET-OMat) chose its cut and starting positions, from which r²SCAN relaxed it, with its middle held. A reconstruction may have been missed, and no other thickness was tried.", "The values leave out spin–orbit coupling."], "structure": {"cell": {"a": 4.502, "c": 6.425}, "sites": [["Hf", "1a", 0, 0, 0], ["Ti", "1c", 0.5, 0.5, 0.5], ["Pd", "2g", 0, 0.5, 0.2564], ["Cu", "2g", 0, 0.5, 0.7398], ["In", "1b", 0.5, 0.5, 0], ["In", "1d", 0, 0, 0.5]], "relaxed_in": "r²SCAN", "starting_structure": "a calculated one from the Open Quantum Materials Database", "slab": {"atoms": 24, "thickness_A": 13.5, "surface_cell": {"a": 4.5, "b": 6.43, "gamma": 90.0}}}, "values": {"mean_surface_energy_J_per_m2": 1.59, "work_function_eV": [4.39, 4.27], "mean_tensile_surface_stress_averaged_over_directions_N_per_m": 2.3, "outer_atoms_move_out_from_slab_middle_A": [{"Ti": -0.11, "Pd": -0.06, "Cu": -0.07, "In": 0.12}, {"Hf": -0.02, "Pd": -0.16, "Cu": -0.1, "In": 0.18}]}, "ground_state": {"method": "r²SCAN", "program": "dft", "energy_above_hull_meV_per_atom": 21, "magnetic_order": "none"}, "notes_on_the_results": {"notes": ["The cut breaks 13.8 Pd–Cu (3.18 Å), 6.9 Cu–In (2.73 to 2.80 Å), 6.9 Hf–In (3.18 Å), 6.9 Pd–In (2.74 to 2.79 Å), 6.9 Ti–In (3.18 Å), 3.5 Hf–Cu (2.80 Å), 3.5 Hf–Pd (2.79 Å), 3.5 Ti–Cu (2.73 Å) and 3.5 Ti–Pd (2.74 Å) bonds per nm², for the two new faces together."]}, "run_times": {"this_property": ["The learned potential PET-OMat, first guess at the structure, which DFT may not use (8 atoms): 8 s on 4 vCPUs (AMD EPYC).", "The learned potential PET-OMat, screening and relaxations of candidate slabs, 4 runs (at most 112 atoms): from 18 s (1 face) to 3.5 min (13 faces) on 16 vCPUs, summing to 5.7 min.", "r²SCAN relaxation in a fixed cell, 5 runs (cell with vacuum): from 22 s (16 atoms, 64 k-points, 4 steps) to 73 s (32 atoms, 36 k-points, 4 steps) on 16 vCPUs (AMD EPYC), summing to 3.5 min.", "r²SCAN single point, 6 runs: from 25 s (16 atoms, 144 k-points, cell with vacuum) to 1.8 min (24 atoms, 84 k-points, cell with vacuum) on 16 vCPUs, summing to 4.8 min.", "r²SCAN single point, 3 runs (8 atoms): from 63 s (1,584 k-points) to 2.5 min (1,512 k-points) on 4 vCPUs (Intel Xeon), summing to 5.2 min.", "Together these used 4.1 vCPU-hours.", "These runs were for 5 cuts of its faces together."]}}